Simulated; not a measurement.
{"formula": "MgCdTeSe", "space_group": "R3m", "property": "point defect", "of": {"defect": "In on Cd's site"}, "method": {"name": "r²SCAN+rVV10 supercell at one k-point, searched from several starting structures in PBEsol, corrected for its size, and set against HSE06's band edges", "program": "VASP 6.6.1, with our DFT code for the band edges and the permittivity, and pydefect 0.10.1 for the correction"}, "notes": ["Charges from +1 to −1 were calculated, in a supercell of 48 atoms whose images lie 11.7 Å apart. There, at one mean-value k-point, away from Γ, VASP relaxed twelve defect structures with PBEsol, and then, with r²SCAN+rVV10, the best at each charge that the defect held. A relaxation stops, often at its first step in the second functional, once it is predicted to gain under 4 meV more in the first or 8 meV in the second, and that gain is counted. One that runs out of steps may have up to 50 meV left. The size correction (after Kumagai and Oba) uses a static permittivity of 8.5.", "Only the nearest neighbours are listed, so longer bonds may be left out.", "The remaining notes are on the crystal's structure and ground state.", "The gap in r²SCAN+rVV10 is typically 20 to 30% too narrow, by our tests.", "With spin–orbit coupling a gap in r²SCAN+rVV10 is usually too narrow, so it needn't be nearer the real one than the gap without."], "caution": "Some of these results are doubtful; see the notes after them.", "structure": {"cell": {"a": 4.409, "c": 21.656}, "sites": [["Mg", "3a", 0, 0, 0], ["Cd", "3a", 0, 0, 0.4864], ["Te", "3a", 0, 0, 0.8709], ["Se", "3a", 0, 0, 0.364]], "relaxed_in": "r²SCAN+rVV10", "starting_structure": "a calculated one from the Alexandria database"}, "values": {"host_band_gap_eV": 1.83, "stable_charges": null, "transition_levels": [{"charges": "+1/0", "above_valence_band_eV": null, "below_conduction_band_eV": null}, {"charges": "0/-1", "above_valence_band_eV": null, "below_conduction_band_eV": null}], "formation_energy_with_fermi_level_at_valence_band_top_eV": {"+1": -0.81, "0": null, "-1": 2.56}, "formation_energy_with_fermi_level_in_mid_gap_eV": null, "growth_for_these_energies": {"favours_the_defect": "most", "chemical_potentials_from_elements_at_0_K_eV": {"In": -0.01, "Cd": -0.16}, "in_equilibrium_with": ["the phases into which the crystal would decompose, in its place", "solid CdTe from the Materials Project", "solid InTe (structure by analogy)"]}, "unpaired_electrons": {"+1": 0, "0": 1, "-1": 0}}, "ground_state": {"method": "r²SCAN+rVV10", "program": "our DFT code", "energy_above_hull_meV_per_atom": 72, "magnetic_order": "none"}, "notes_on_the_results": {"notes": ["Aligned by the mean electrostatic potential, HSE06's valence-band top lies 0.24 eV below r²SCAN+rVV10's, and its conduction-band bottom 0.10 eV above r²SCAN+rVV10's, whose gap is 1.48 eV with the supercell's settings. These values leave out spin–orbit coupling, which narrows the ground state's gap by 0.26 eV. Unless it is said below, a deep level stays put while those edges move, so its depth changes by that edge's shift.", "The charges' crossing (+1/−1) lies 1.69 eV above the valence-band top.", "At a charge of +1, it has 1 Se at 2.64 Å and 3 Te at 2.74 Å, where Cd had 1 Se at 2.65 Å and 3 Te at 2.78 Å. At a charge of −1, it has 1 Mg at 2.90 Å, 2 Te at 2.90 Å, 1 Se at 2.94 Å and 2 Cd at 3.33 to 3.36 Å, where Cd had 1 Se at 2.65 Å and 3 Te at 2.78 Å (of which 1 Te is now 3.74 Å away), and lies 1.6 Å off the site. At a charge of 0 the defect has the localised electron. 36% of its orbital is on one In, with 20% on one Se and 30% in all on three Te nearby. The In's bond to Se, of 2.64 Å, lengthens by 0.19 Å, and its 3 bonds to Te, of 2.74 Å, lengthen by 0.14 Å. The In moves 0.23 Å relative to those neighbours.", "These energies put the crystal 72 meV per atom above its competing phases of other formulas, so it is taken as level with them, which narrows the chemical potentials' range or fixes them.", "The following capture's numbers are only for information, and aren't settled, since the energy of one of its two charges isn't. At a charge of 0 the defect can capture a hole from the valence-band top, which frees 1.56 eV. The atoms then move, by 6.5 amu^½ Å in mass-weighted distance, and give 0.60 eV to phonons, so the emission peaks at 0.96 eV. Of that relaxation, 0.10 eV is the correction for the cell's size, mostly for the ions' polarisation beyond it. The motion and its forces are only those within the cell. By the forces that set off that motion, the phonons' mean energy is 17 meV, and so the Huang–Rhys factor is 35. That makes the band 0.24 eV wide at half its height in the cold, and 0.42 eV at 300 K. The two states' parabolas cross 0.38 eV up, which is the classical barrier to capture without light. Any error in HSE06's gap passes into these energies.", "At a charge of 0 the electron is loosely trapped. In our tests such ones came out up to 1.1 eV deeper than in HSE06, so that charge's energy and levels aren't settled. That charge may be the lowest in mid-gap, so the energy there isn't settled.", "These numbers aren't settled, and are only for information. The charges that came out stable are +1, 0 and −1. With the Fermi level at the valence-band top, the formation energy came out at 0.74 eV at a charge of 0. A localised carrier's energy is from an orbital of the distorted cell without it, and moves with its band edge from r²SCAN to HSE06. Counted from the valence-band top, the runs put the level (+1/0) at 1.56 eV and the level (0/−1) at 1.81 eV. In mid-gap the formation energy came out at 0.10 eV.", "With the Fermi level less than 0.81 eV above the valence-band top its energy is below zero, so it would form until it had pushed the Fermi level back. No growth is in equilibrium with so unstable a crystal. Its own atoms' chemical potentials are on average 0.07 eV higher than those that are used, and one element's may be many times that, which would shift the formation energies, but not the levels."], "on_the_method": {"known_error": "Twenty donors' levels were 0.15 eV from measured ones on average, but the seven deeper than 0.1 eV were 0.4 off and the worst 1.4; formation energies were 0.5 eV off for Schottky and Frenkel pairs, nearly all in halides, and a like calculation of neutral oxygen vacancies was 0.8 eV off."}}, "run_times": {"this_property": ["Our DFT code, r²SCAN single point, 2 runs (4 atoms): 7 s (108 k-points) and 10 s (338 k-points) on 4 vCPUs (AMD EPYC).", "Our DFT code, r²SCAN single point with band energies, 2 runs (4 atoms, 108 k-points): 6 s (bands at 3 k-points) and 11 s (bands at 68 k-points) on 4 vCPUs (AMD EPYC).", "Our DFT code, HSE06 single point (4 atoms, 108 k-points): 18 s on 16 vCPUs (AMD EPYC).", "Our DFT code, r²SCAN single point with band energies (4 atoms, 196 k-points, bands at 4 k-points): 11 s on 4 vCPUs (Intel Xeon Platinum 8124M).", "Our DFT code, r²SCAN DFPT Γ-point phonons, permittivity and Born charges with their ground state (4 atoms, 108 k-points, 256-point k-mesh for the density and further k-points of its own for the field's response): 78 s on 4 vCPUs (Intel Xeon 6975P-C).", "pydefect, finite-size charge corrections, 17 runs: 2 to 3 s each on 4 vCPUs, summing to 35 s.", "Its runs, timed or not, include those on the perfect crystal, and any on an element, but not those behind its hull of competing phases."]}}